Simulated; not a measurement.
{"material": "Cu(001) on TaN-ended Ta₂N(11−21) (ε-Fe₂N structure)", "family": "metal films on conducting carbides and nitrides", "design": {"metal": "Cu(001)", "substrate": "Ta2N(11-21):TaN"}, "interface": "Cu(001) on TaN-ended Ta₂N(11−21) (ε-Fe₂N structure)", "metal_structure": "fcc", "model": "A clean film on a clean face, at 0 K. It is strained to a common cell with at least six of its atoms to a layer, and never to a smaller one or a multiple of that, even where the two lattices match, so it usually meets the face at many different sites. The work of adhesion is the work to part them, or twice the metal's surface energy if that is less. The contact angle follows from it by the Young–Dupré equation.", "method": "r²SCAN+rVV10 with PAW at 450 eV, in the DFT code. The learned potential PET-MAD searched for the face's reconstruction and the film's placing, and DFT relaxed the lowest that it found, with the ceramic's lower half held and the film's outer layers rigid. There is no dipole correction. Each material's crystal and surface energy, and an insulator's band edges, were calculated once beforehand, and aren't among this design's timed runs.", "check_against_measurements": {"summary": "The work of adhesion was compared with published wetting, mostly read at second hand (Samsonov 1980, Xiao 1996, Nicholas 1998, Frage 2002, and others). Nearly all is of liquid drops, whose works were divided by 0.78, the median ratio of the liquids' measured tensions to the calculated surface energies. Only six pairs on these crystals were scored, too few for a verdict. Changes between Ag, Cu, Co and Ni on TiN were 0.89 J/m² off, against 1.68 for predicting none. The one change of substrate was 2.7 J/m² off, against a single doubtful angle for Co on ZrN, so the least change is supported only for a change of metal. On TiN and TiC, Ag, Cu, Co and Sn came out 0.5 to 1.2 J/m² too high. Pairs that reacted in the laboratory or were disputed were left out, though some are allowed here, such as Co on TiC. The angle was not scored, and the height is unchecked. Those six are all on the rock salt structure. Two that were found later, Cu on Mo₂C and Ag on Ti₂SnC, were missed by 0.1 and 0.2 J/m². The second was calculated to wet fully, so its value is just twice silver's surface energy. The other structures are unchecked, as are films of Sb, Bi and compounds.", "properties": {"work of adhesion": {"bar": "missed, with an error in a change of 1.30 J/m² where at most 0.45 was allowed, on 4 independent changes where 8 were needed", "least_change_taken_as_resolved": "1.5 J/m²"}}}, "warnings": ["This face's ending names its highest atoms, or an ionic crystal's highest cation, which needn't make up its whole outer plane."], "work_of_adhesion_J_per_m2": 3.34, "work_to_part_J_per_m2": 3.34, "work_to_part_before_sides_relax_J_per_m2": 3.81, "work_to_part_by_PET_MAD_J_per_m2": 2.95, "given_back_as_sides_relax_J_per_m2": {"film": 0.22, "ceramic": 0.24}, "contact_angle_degrees": 49, "metal_surface_energy_J_per_m2": 2.02, "ceramic_surface_energy_mean_of_both_faces_J_per_m2": 2.89, "first_layer_above_highest_ceramic_atom_angstrom": 2.09, "first_layer_to_nearest_ceramic_atom": {"Cu–Ta": {"least_angstrom": 2.52, "mean_angstrom": 2.65, "film_atoms": 16, "film_atoms_near_the_least": 15, "near_means_within_angstrom": 0.35}, "Cu–N": {"least_angstrom": 2.11, "mean_angstrom": 3.09, "film_atoms": 16, "film_atoms_near_the_least": 3, "near_means_within_angstrom": 0.35}}, "in_the_top_angstrom_of_a_cell_of_the_bare_face": "2 N and 6 Ta", "area_angstrom2": 102.1, "film_principal_strains": [0.0322, -0.0247], "angle_as_laid_between_film_shortest_in_plane_bond_and_face_shortest_repeat_degrees": 32.6, "k_mesh": [4, 2, 1], "crystals": ["Ta₂N is indexed in P-31m, with a = 5.279 Å, c = 4.921 Å, as DFT relaxed it. It started from the Materials Project's entry mp-1079438, which PET-MAD relaxed first."], "structure_relaxed_by_PET_MAD": {"cell_angstrom": [[7.217, 0.0, 0.0], [-2.849, 14.149, 0.0], [0.0, 0.0, 26.616]], "elements": ["Ta", "Ta", "Ta", "Ta", "Ta", "Ta", "N", "N", "Ta", "Ta", "Ta", "Ta", "Ta", "Ta", "N", "N", "N", "N", "Ta", "Ta", "Ta", "Ta", "Ta", "Ta", "N", "N", "Ta", "Ta", "Ta", "Ta", "Ta", "Ta", "N", "N", "N", "N", "Ta", "Ta", "Ta", "Ta", "Ta", "Ta", "N", "N", "Ta", "Ta", "Ta", "Ta", "Ta", "Ta", "N", "N", "N", "N", "Ta", "Ta", "Ta", "Ta", "Ta", "Ta", "N", "N", "Ta", "Ta", "Ta", "Ta", "Ta", "Ta", "N", "N", "N", "N", "Cu", "Cu", "Cu", "Cu", "Cu", "Cu", "Cu", "Cu", "Cu", "Cu", "Cu", "Cu", "Cu", "Cu", "Cu", "Cu", "Cu", "Cu", "Cu", "Cu", "Cu", "Cu", "Cu", "Cu", "Cu", "Cu", "Cu", "Cu", "Cu", "Cu", "Cu", "Cu", "Cu", "Cu", "Cu", "Cu", "Cu", "Cu", "Cu", "Cu", "Cu", "Cu", "Cu", "Cu", "Cu", "Cu", "Cu", "Cu", "Cu", "Cu", "Cu", "Cu", "Cu", "Cu", "Cu", "Cu", "Cu", "Cu", "Cu", "Cu", "Cu", "Cu", "Cu", "Cu"], "positions_angstrom": [[2.264, 9.916, 13.598], [3.683, 3.097, 13.513], [0.273, 7.613, 13.574], [1.569, 0.493, 13.55], [4.059, 12.295, 13.582], [5.584, 5.374, 13.541], [-1.031, 12.583, 13.336], [0.451, 5.529, 13.417], [-0.78, 10.48, 13.202], [0.642, 3.427, 13.269], [1.128, 12.831, 13.376], [2.55, 5.736, 13.348], [4.551, 8.067, 13.296], [5.948, 1.128, 13.315], [4.338, 10.221, 13.362], [5.746, 3.27, 13.41], [0.724, 9.262, 12.286], [2.156, 2.184, 12.362], [-1.109, 12.712, 11.254], [0.33, 5.652, 11.255], [4.155, 10.362, 11.206], [5.607, 3.305, 11.207], [2.248, 8.017, 11.299], [3.664, 0.952, 11.339], [4.364, 8.232, 11.15], [5.784, 1.174, 11.156], [3.142, 13.208, 10.963], [4.56, 6.111, 10.943], [-0.745, 8.481, 10.915], [0.691, 1.419, 10.933], [1.203, 10.839, 10.906], [2.597, 3.758, 10.893], [0.769, 7.277, 9.926], [2.197, 0.203, 9.937], [4.604, 11.979, 9.904], [6.041, 4.911, 9.902], [4.183, 8.392, 8.951], [5.608, 1.317, 8.951], [0.828, 13.107, 8.95], [2.253, 6.033, 8.95], [-1.102, 10.75, 8.95], [0.323, 3.676, 8.95], [1.012, 10.988, 8.749], [2.437, 3.913, 8.749], [1.205, 8.873, 8.577], [2.63, 1.798, 8.577], [3.141, 11.264, 8.512], [4.566, 4.19, 8.512], [-2.169, 13.609, 8.568], [-0.744, 6.535, 8.568], [4.808, 9.898, 5.509], [6.233, 2.823, 5.509], [2.747, 7.588, 7.636], [4.171, 0.513, 7.636], [0.828, 11.184, 6.603], [2.252, 4.109, 6.603], [-1.09, 8.774, 6.528], [0.334, 1.699, 6.528], [2.791, 13.482, 6.634], [4.216, 6.408, 6.634], [-2.313, 13.731, 6.272], [-0.888, 6.657, 6.272], [-2.051, 11.605, 6.443], [-0.627, 4.531, 6.443], [-0.195, 13.973, 6.319], [1.23, 6.898, 6.319], [3.169, 9.295, 6.433], [4.594, 2.221, 6.433], [1.272, 12.807, 5.5], [2.696, 5.732, 5.5], [1.003, 9.068, 6.25], [2.428, 1.993, 6.25], [2.578, 11.14, 15.809], [6.171, 10.89, 15.897], [4.578, 12.677, 16.031], [2.702, 14.034, 15.548], [7.95, 12.601, 15.93], [6.371, 14.361, 16.025], [4.649, 16.011, 15.619], [2.86, 17.742, 15.664], [1.113, 19.666, 15.613], [1.034, 15.825, 15.615], [6.528, 17.783, 15.618], [4.864, 19.684, 15.629], [2.993, 21.496, 15.638], [4.255, 9.261, 15.743], [6.828, 21.692, 15.39], [7.858, 9.231, 15.648], [2.447, 9.089, 17.469], [6.056, 9.031, 17.526], [4.339, 10.835, 17.609], [2.657, 12.658, 17.656], [7.98, 10.812, 17.599], [6.276, 12.604, 17.703], [4.518, 14.461, 17.609], [2.808, 16.119, 17.481], [1.122, 17.91, 17.455], [8.207, 14.402, 17.62], [6.465, 16.218, 17.557], [4.7, 17.902, 17.44], [3.017, 19.682, 17.419], [1.269, 21.45, 17.474], [6.608, 19.683, 17.452], [4.95, 21.473, 17.397], [2.552, 10.853, 19.336], [6.16, 10.853, 19.336], [4.451, 12.622, 19.336], [2.742, 14.39, 19.336], [8.06, 12.622, 19.336], [6.35, 14.39, 19.336], [4.641, 16.159, 19.336], [2.932, 17.928, 19.336], [1.223, 19.696, 19.336], [1.033, 16.159, 19.336], [6.54, 17.928, 19.336], [4.831, 19.696, 19.336], [3.122, 21.465, 19.336], [4.261, 9.084, 19.336], [6.73, 21.465, 19.336], [7.87, 9.084, 19.336], [2.457, 9.084, 21.116], [6.066, 9.084, 21.116], [4.356, 10.853, 21.116], [2.647, 12.622, 21.116], [7.965, 10.853, 21.116], [6.256, 12.622, 21.116], [4.546, 14.39, 21.116], [2.837, 16.159, 21.116], [1.128, 17.928, 21.116], [8.155, 14.39, 21.116], [6.445, 16.159, 21.116], [4.736, 17.928, 21.116], [3.027, 19.696, 21.116], [1.318, 21.465, 21.116], [6.635, 19.696, 21.116], [4.926, 21.465, 21.116]]}, "structure_relaxed_by_DFT": {"cell_angstrom": [[7.217, 0.0, 0.0], [-2.849, 14.149, 0.0], [0.0, 0.0, 26.616]], "elements": ["Ta", "Ta", "Ta", "Ta", "Ta", "Ta", "N", "N", "Ta", "Ta", "Ta", "Ta", "Ta", "Ta", "N", "N", "N", "N", "Ta", "Ta", "Ta", "Ta", "Ta", "Ta", "N", "N", "Ta", "Ta", "Ta", "Ta", "Ta", "Ta", "N", "N", "N", "N", "Ta", "Ta", "Ta", "Ta", "Ta", "Ta", "N", "N", "Ta", "Ta", "Ta", "Ta", "Ta", "Ta", "N", "N", "N", "N", "Ta", "Ta", "Ta", "Ta", "Ta", "Ta", "N", "N", "Ta", "Ta", "Ta", "Ta", "Ta", "Ta", "N", "N", "N", "N", "Cu", "Cu", "Cu", "Cu", "Cu", "Cu", "Cu", "Cu", "Cu", "Cu", "Cu", "Cu", "Cu", "Cu", "Cu", "Cu", "Cu", "Cu", "Cu", "Cu", "Cu", "Cu", "Cu", "Cu", "Cu", "Cu", "Cu", "Cu", "Cu", "Cu", "Cu", "Cu", "Cu", "Cu", "Cu", "Cu", "Cu", "Cu", "Cu", "Cu", "Cu", "Cu", "Cu", "Cu", "Cu", "Cu", "Cu", "Cu", "Cu", "Cu", "Cu", "Cu", "Cu", "Cu", "Cu", "Cu", "Cu", "Cu", "Cu", "Cu", "Cu", "Cu", "Cu", "Cu"], "positions_angstrom": [[2.25, 9.862, 13.567], [3.676, 3.101, 13.476], [0.238, 7.607, 13.538], [1.522, 0.459, 13.508], [4.047, 12.251, 13.518], [5.574, 5.35, 13.512], [-1.04, 12.563, 13.366], [0.444, 5.51, 13.451], [-0.773, 10.484, 13.21], [0.632, 3.413, 13.262], [1.14, 12.846, 13.349], [2.543, 5.713, 13.303], [4.539, 8.05, 13.26], [5.955, 1.087, 13.281], [4.35, 10.176, 13.394], [5.747, 3.223, 13.419], [0.717, 9.236, 12.25], [2.137, 2.171, 12.338], [-1.095, 12.709, 11.24], [0.345, 5.638, 11.25], [4.153, 10.364, 11.211], [5.602, 3.319, 11.209], [2.25, 7.992, 11.285], [3.655, 0.944, 11.334], [4.363, 8.234, 11.139], [5.765, 1.181, 11.15], [3.12, 13.193, 10.916], [4.548, 6.102, 10.898], [-0.751, 8.484, 10.911], [0.668, 1.413, 10.927], [1.238, 10.83, 10.906], [2.628, 3.749, 10.888], [0.75, 7.277, 9.926], [2.179, 0.21, 9.937], [4.622, 12.0, 9.904], [6.06, 4.931, 9.902], [4.183, 8.392, 8.951], [5.608, 1.317, 8.951], [0.828, 13.107, 8.95], [2.253, 6.033, 8.95], [-1.102, 10.75, 8.95], [0.323, 3.676, 8.95], [1.012, 10.988, 8.749], [2.437, 3.913, 8.749], [1.205, 8.873, 8.577], [2.63, 1.798, 8.577], [3.141, 11.264, 8.512], [4.566, 4.19, 8.512], [-2.169, 13.609, 8.568], [-0.744, 6.535, 8.568], [4.808, 9.898, 5.509], [6.233, 2.823, 5.509], [2.747, 7.588, 7.636], [4.171, 0.513, 7.636], [0.828, 11.184, 6.603], [2.252, 4.109, 6.603], [-1.09, 8.774, 6.528], [0.334, 1.699, 6.528], [2.791, 13.482, 6.634], [4.216, 6.408, 6.634], [-2.313, 13.731, 6.272], [-0.888, 6.657, 6.272], [-2.051, 11.605, 6.443], [-0.627, 4.531, 6.443], [-0.195, 13.973, 6.319], [1.23, 6.898, 6.319], [3.169, 9.295, 6.433], [4.594, 2.221, 6.433], [1.272, 12.807, 5.5], [2.696, 5.732, 5.5], [1.003, 9.068, 6.25], [2.428, 1.993, 6.25], [2.586, 11.212, 15.71], [6.125, 10.92, 15.861], [4.596, 12.756, 15.934], [2.646, 14.029, 15.479], [7.913, 12.602, 15.89], [6.427, 14.418, 15.96], [4.656, 16.006, 15.549], [2.894, 17.796, 15.607], [1.099, 19.685, 15.546], [1.078, 15.936, 15.656], [6.522, 17.803, 15.552], [4.836, 19.684, 15.556], [2.958, 21.492, 15.592], [4.23, 9.294, 15.66], [6.801, 21.703, 15.339], [7.797, 9.257, 15.558], [2.436, 9.121, 17.382], [6.033, 9.052, 17.458], [4.32, 10.875, 17.525], [2.651, 12.681, 17.581], [7.964, 10.832, 17.528], [6.257, 12.639, 17.638], [4.528, 14.478, 17.538], [2.831, 16.147, 17.429], [1.127, 17.942, 17.398], [8.21, 14.418, 17.561], [6.461, 16.24, 17.505], [4.704, 17.924, 17.38], [3.011, 19.707, 17.375], [1.249, 21.474, 17.409], [6.6, 19.707, 17.379], [4.941, 21.495, 17.326], [2.546, 10.875, 19.253], [6.154, 10.875, 19.253], [4.445, 12.643, 19.253], [2.735, 14.412, 19.253], [8.053, 12.643, 19.253], [6.344, 14.412, 19.253], [4.634, 16.181, 19.253], [2.925, 17.949, 19.253], [1.216, 19.718, 19.253], [1.026, 16.181, 19.253], [6.534, 17.949, 19.253], [4.824, 19.718, 19.253], [3.115, 21.487, 19.253], [4.255, 9.106, 19.253], [6.723, 21.487, 19.253], [7.863, 9.106, 19.253], [2.45, 9.106, 21.033], [6.059, 9.106, 21.033], [4.35, 10.875, 21.033], [2.64, 12.643, 21.033], [7.958, 10.875, 21.033], [6.249, 12.643, 21.033], [4.54, 14.412, 21.033], [2.83, 16.181, 21.033], [1.121, 17.949, 21.033], [8.148, 14.412, 21.033], [6.439, 16.181, 21.033], [4.729, 17.949, 21.033], [3.02, 19.718, 21.033], [1.311, 21.487, 21.033], [6.628, 19.718, 21.033], [4.919, 21.487, 21.033]]}, "run_times": ["search of a film's placings with PET-MAD (136 atoms): 117 s on 16 vCPUs (AMD EPYC).", "r²SCAN+rVV10 relaxation of a slab, 5 runs (64 to 136 atoms): 60 to 842 s each on 16 vCPUs (AMD EPYC, Intel Xeon)."]}